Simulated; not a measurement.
{"title": "The residual resistivity of Al3Ta (D022) with vacancies on sites of Al, 6.2 for each 100 of all its sites, which is 8% of its Al sites", "composition, at.%": {"Ta": 26.7, "Al": 73.3}, "the perfect crystal": "Al3Ta (D022), I4/mmm (139)", "series": ["The residual resistivity of Al3Ta (D022) with vacancies on sites of Al", "The residual resistivity of Al3Ta (D022) with defects, about 6 for each 100 of all the crystal's sites", "The residual resistivity of aluminides with vacancies on sites of Al, about 6 for each 100 of all the crystal's sites"], "method": "The Kubo–Greenwood formula, summed by our own script on the levels and velocities of plane-wave PAW DFT in VASP 6.6.1, in r²SCAN, PBEsol and LDA, all on structures that PBEsol relaxed at 400 eV on 2×2×2 k-points. Each method has one self-consistent run on each cell, on 8 other inequivalent k-points, at 400 eV, with a Gaussian smearing of 0.1 eV and the PBE PAW datasets Al and Ta. The runs have no spin, and no moments were tried. A periodic cell conducts perfectly by itself, so each one's conductivity, as a mean over directions, was summed with an added scattering rate η of 0.1 to 0.5 eV (a Lorentzian's half width), and fitted to 1/(ρ + aη) + cη. The result is the cells' mean ρ, and the extrapolation is our own. The atoms are at rest, so it leaves out phonons, as well as grain boundaries, surfaces, spin–orbit coupling and localisation beyond the cell.", "structures found by": "Three supercells of different shapes each had 48 Ta and 144 Al sites. In each, 12 random Al atoms were taken out. Each cell was shaken and relaxed on the learned potential PET-MAD, and PBEsol then relaxed its atoms and its cell. The disorder is frozen in, and wasn't annealed. We didn't calculate whether the crystal would hold so much, or would hold it in this form, so a real film may instead have other defects, clusters or a second phase.", "our tests": "We compared about 680 of our results with about 3 defects for each 100 sites, in PBEsol, with the dilute limit by another method and program, which they needn't match exactly. In hosts with ample carriers, about 530 defects with no spin gave a median of 0.99 times that limit, with four fifths between 0.78 and 1.22 times, and all between 0.3 and 2.5. Another 70 weak scatterers, whose limit is under 5 µΩ·cm, gave 0.8 to 2.3 times, and 34 that were run with spin 0.2 to 1.9. In semimetals and other hosts with few carriers, 46 gave 0.1 to 3.3 times. That leaves out the cases that we call unresolved and ten whose guests lay in another place, and no larger amount was compared. The functionals share these errors, so their spread is no bound on them.", "lab check": "This method narrowly passed its lab check on crystals. r²SCAN (or PBEsol, for three with moments) was off by a factor of 1.32 on average, where our limit for passing is 1.35, against the measured residual resistivities of 21 crystals with 2 to 26% of vacancies or solutes. It gave 0.6 to 1.3 times the measured value, but 3.5 times for one nitride whose perfect crystal is unstable. It put in the right order all ten pairs that differ only in amount, and whose measured values differ by over 20%. None had interstitials or exchanged atoms, and none was of NiAl, TiN, Ru, Mo, Rh or Ir.", "doubts": ["Spin–orbit coupling, which these values lack, raised the resistivity of a lone defect of their sort by 69% in our other runs.", "Some of these results are doubtful; see the notes after them."], "results": {"r²SCAN": {"the residual resistivity, in µΩ·cm": 140, "the same from each cell alone, µΩ·cm": [134, 176, 110], "the same from η of 0.2 to 0.6 eV, µΩ·cm": 147, "the same for the perfect crystal, which should give zero, µΩ·cm": 67.0, "states at the Fermi level, per eV and atom": 0.4, "the perfect crystal's states there": 0.15}, "PBEsol": {"the residual resistivity, in µΩ·cm": 134, "the same from each cell alone, µΩ·cm": [127, 170, 107], "the same from η of 0.2 to 0.6 eV, µΩ·cm": 142, "the same for the perfect crystal, which should give zero, µΩ·cm": 23.2, "states at the Fermi level, per eV and atom": 0.43, "the perfect crystal's states there": 0.17}, "LDA": {"the residual resistivity, in µΩ·cm": 135, "the same from each cell alone, µΩ·cm": [128, 170, 108], "the same from η of 0.2 to 0.6 eV, µΩ·cm": 143, "the same for the perfect crystal, which should give zero, µΩ·cm": 28.4, "states at the Fermi level, per eV and atom": 0.44, "the perfect crystal's states there": 0.16}}, "the methods' range, as % of their mean": 4, "the resistivity over the number of defects for each 100 of all the sites, µΩ·cm": {"r²SCAN": 22, "PBEsol": 21, "LDA": 22}, "each element's rough share of the states at the Fermi level within the atoms' spheres, in r²SCAN, %": {"Ta": 91, "Al": 9}, "the relaxed cells, in PBEsol": {"density, g/cm³": 6.88, "the perfect crystal's density, g/cm³": 6.97, "swelling over the perfect crystal with as many sites, % by volume (unsure by 0.5 points or more)": -1.3, "the largest principal strain of any cell against the perfect crystal, at equal volumes, % (unsure by up to 2 points)": 2.1, "rms move of the atoms from their sites, Å": 0.09, "shortest and typical distance from an atom of the first element to the nearest of the second, Å": {"Ta–Ta": [3.61, 3.75], "Ta–Al": [2.58, 2.66], "Al–Al": [2.62, 2.68]}}, "the first cell": {"vectors, Å": [[-7.554, 7.581, -8.591], [3.778, 11.368, 8.587], [11.343, 3.794, -8.598]], "atoms, Å": [["Al", 3.75, 11.37, -12.88], ["Al", -5.56, 7.68, -6.47], ["Al", 3.8, 13.27, -15.03], ["Al", -1.85, 9.47, -8.61], ["Al", -1.66, 11.2, -10.88], ["Al", -3.76, 7.64, -4.42], ["Al", -1.92, 7.67, -6.48], ["Al", 9.45, 9.48, -8.6], ["Al", 0.02, 5.7, -2.15], ["Al", -1.95, 7.54, -2.15], ["Al", 0.01, 7.58, -4.33], ["Al", 1.88, 7.57, -6.43], ["Al", 0.05, 9.53, -6.44], ["Al", 1.82, 9.47, -8.69], ["Al", 3.85, 9.35, -10.78], ["Al", 1.78, 11.23, -10.82], ["Al", 3.78, 15.17, -12.85], ["Al", -5.52, 11.24, -6.44], ["Al", 11.39, 9.44, -6.44], ["Al", 1.92, 5.69, 0.03], ["Al", 3.85, 5.61, -2.17], ["Al", 1.97, 7.61, -2.13], ["Al", 3.79, 7.58, -4.29], ["Al", 5.64, 7.55, -6.44], ["Al", 3.77, 9.49, -6.46], ["Al", 5.66, 9.4, -8.67], ["Al", 7.43, 9.35, -10.76], ["Al", 5.66, 11.35, -10.77], ["Al", -3.78, 11.34, -4.3], ["Al", -2.01, 11.23, -6.44], ["Al", -3.75, 13.27, -6.4], ["Al", -1.87, 13.26, -8.6], ["Al", 0.02, 13.23, -10.78], ["Al", 5.68, 7.59, -2.15], ["Al", 7.55, 7.55, -4.29], ["Al", 9.44, 7.6, -6.44], ["Al", 7.49, 9.51, -6.45], ["Al", 1.96, 13.27, -8.56], ["Al", 3.73, 13.24, -10.75], ["Al", 9.41, 7.64, -2.15], ["Al", 9.43, 13.26, -8.59], ["Al", 0.0, 9.45, -2.13], ["Al", -1.9, 11.36, -2.14], ["Al", 0.01, 11.38, -4.32], ["Al", 2.05, 11.5, -6.44], ["Al", -0.01, 13.23, -6.43], ["Al", 11.38, 11.37, -4.26], ["Al", 1.93, 7.58, 2.22], ["Al", 0.0, 9.47, 2.16], ["Al", 1.91, 9.47, 0.02], ["Al", 3.94, 9.63, -2.13], ["Al", 1.92, 11.38, -2.12], ["Al", 3.84, 11.42, -4.27], ["Al", 5.52, 11.48, -6.46], ["Al", 5.58, 13.29, -8.54], ["Al", 7.54, 13.26, -10.73], ["Al", 5.66, 15.17, -10.7], ["Al", -3.81, 13.28, -2.15], ["Al", 5.7, 18.95, -10.75], ["Al", -1.88, 15.17, -6.39], ["Al", 3.8, 9.46, 2.21], ["Al", 5.7, 9.54, 0.01], ["Al", 7.44, 9.61, -2.13], ["Al", 7.49, 11.37, -4.25], ["Al", 9.45, 11.36, -6.44], ["Al", 7.51, 13.27, -6.45], ["Al", -0.02, 15.15, -4.28], ["Al", 2.01, 15.05, -6.44], ["Al", 0.11, 17.04, -6.44], ["Al", 1.91, 17.1, -8.54], ["Al", 3.81, 17.08, -10.7], ["Al", 9.42, 11.39, -2.13], ["Al", -1.93, 13.26, -0.04], ["Al", 0.0, 13.27, -2.14], ["Al", -1.91, 15.17, -2.2], ["Al", 11.33, 15.16, -4.28], ["Al", 1.91, 11.4, 2.17], ["Al", -0.01, 13.27, 2.14], ["Al", 1.9, 13.29, 0.0], ["Al", 3.96, 13.16, -2.09], ["Al", 1.95, 15.13, -2.11], ["Al", 3.79, 15.13, -4.34], ["Al", 5.54, 15.12, -6.49], ["Al", 3.72, 17.12, -6.48], ["Al", 13.23, 13.26, -0.01], ["Al", 3.77, 9.47, 6.39], ["Al", 13.19, 15.21, -2.16], ["Al", 3.78, 11.35, 4.3], ["Al", 5.71, 11.38, 2.18], ["Al", 3.84, 13.33, 2.16], ["Al", 5.71, 13.26, 0.17], ["Al", 7.39, 13.13, -2.12], ["Al", 5.71, 15.21, -2.16], ["Al", 7.54, 15.18, -4.31], ["Al", 9.43, 15.16, -6.47], ["Al", 7.48, 17.02, -6.53], ["Al", -1.85, 17.06, -0.06], ["Al", 0.12, 17.07, -2.12], ["Al", -1.85, 18.94, -2.17], ["Al", 7.56, 11.32, 4.16], ["Al", 9.45, 13.28, 0.24], ["Al", 11.32, 13.27, -2.14], ["Al", 9.37, 15.13, -2.14], ["Al", 3.73, 19.02, -4.33], ["Al", 5.67, 18.94, -6.52], ["Al", 3.77, 20.84, -6.42], ["Al", 7.5, 7.59, -12.88], ["Al", 1.9, 15.18, 2.09], ["Al", -3.73, 5.71, -6.52], ["Al", 3.74, 17.07, -2.1], ["Al", 2.02, 19.08, -2.16], ["Al", 9.46, 5.69, -8.59], ["Al", 0.02, 1.9, -2.16], ["Al", -1.9, 3.79, -2.15], ["Al", 0.05, 3.79, -4.41], ["Al", 0.01, 5.66, -6.48], ["Al", 5.64, 17.01, 0.01], ["Al", 7.64, 17.21, -2.16], ["Al", 1.78, 7.67, -10.77], ["Al", 7.61, 18.95, -4.3], ["Al", 9.44, 18.95, -6.49], ["Al", 7.6, 20.89, -6.48], ["Al", -5.59, 9.47, -8.55], ["Al", -3.73, 9.49, -10.78], ["Al", 1.91, 3.79, -2.15], ["Al", 3.76, 3.79, -4.49], ["Al", 5.67, 3.81, -6.43], ["Al", 3.69, 5.64, -6.47], ["Al", 5.64, 5.74, -8.63], ["Al", 11.19, 17.17, -2.16], ["Al", 1.86, 11.36, -15.0], ["Al", 7.56, 5.66, -6.4], ["Ta", 0.01, 0.01, -0.02], ["Ta", 9.31, 13.22, 4.14], ["Ta", -3.73, 7.58, -8.66], ["Ta", -1.9, 5.68, -4.3], ["Ta", 0.01, 7.55, -8.54], ["Ta", 1.94, 9.44, -12.96], ["Ta", 0.01, 3.79, 0.0], ["Ta", 1.9, 5.7, -4.26], ["Ta", 3.7, 7.59, -8.55], ["Ta", 5.68, 9.53, -12.97], ["Ta", 3.81, 3.8, -0.06], ["Ta", 5.67, 5.68, -4.3], ["Ta", 7.59, 7.58, -8.55], ["Ta", 9.45, 5.69, -4.31], ["Ta", -1.85, 9.48, -4.24], ["Ta", 0.02, 11.4, -8.57], ["Ta", 0.01, 7.57, 0.01], ["Ta", 1.92, 9.5, -4.28], ["Ta", 3.77, 11.3, -8.66], ["Ta", 5.64, 13.26, -12.85], ["Ta", 5.68, 17.03, -12.88], ["Ta", 3.81, 7.59, 0.03], ["Ta", 5.66, 9.45, -4.34], ["Ta", 7.52, 11.37, -8.6], ["Ta", 0.02, 15.16, -8.59], ["Ta", 9.43, 9.49, -4.3], ["Ta", -1.88, 13.24, -4.29], ["Ta", 0.0, 11.37, 0.01], ["Ta", 1.89, 13.26, -4.24], ["Ta", 3.76, 15.21, -8.64], ["Ta", 1.87, 9.5, 4.3], ["Ta", 3.76, 11.38, 0.07], ["Ta", 5.69, 13.31, -4.31], ["Ta", 7.55, 15.13, -8.6], ["Ta", -1.88, 17.05, -4.29], ["Ta", 7.62, 11.41, 0.1], ["Ta", 9.43, 13.25, -4.3], ["Ta", 11.32, 11.41, -0.02], ["Ta", -0.01, 15.14, -0.01], ["Ta", 1.91, 17.03, -4.26], ["Ta", 1.88, 13.29, 4.29], ["Ta", 3.8, 15.13, -0.02], ["Ta", 5.65, 17.08, -4.33], ["Ta", 7.58, 18.98, -8.63], ["Ta", 5.7, 13.24, 4.31], ["Ta", 7.57, 15.15, -0.01], ["Ta", 9.44, 17.03, -4.36], ["Ta", 11.33, 15.19, -0.01]]}, "notes_on_the_results": {"doubts": ["The perfect crystal should give zero, but gives 67 µΩ·cm in r²SCAN, 23 µΩ·cm in PBEsol and 28 µΩ·cm in LDA, as the fit can take low transitions between a crystal's own bands for scattering. So the method may not resolve this value, which could be much too high.", "The perfect crystal has few or slow carriers, which so few k-points sample poorly, so with few or weak defects the value may be off severalfold."]}, "run_times": ["relaxations with the learned potential PET-MAD, and not DFT, 4 runs (180 to 192 atoms): 21 to 43 s each on 4 vCPUs (AMD EPYC, Intel Xeon).", "PBEsol relaxation, in VASP, 4 runs (180 to 192 atoms): 233 to 1,429 s each on 32 vCPUs (AMD EPYC, Intel Xeon).", "r²SCAN single point with optical matrix elements, in VASP, 6 runs (180 to 192 atoms): 601 to 1,935 s each on 32 vCPUs (AMD EPYC, Intel Xeon).", "PBEsol single point with optical matrix elements, in VASP, 6 runs (180 to 192 atoms): 371 to 924 s each on 32 vCPUs (AMD EPYC, Intel Xeon).", "LDA single point with optical matrix elements, in VASP, 6 runs (180 to 192 atoms): 420 to 990 s each on 32 vCPUs (AMD EPYC, Intel Xeon)."]}